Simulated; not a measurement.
{"formula": "MgPt3Si2", "space_group": "C2/m", "property": "orbital make-up of the electronic states", "method": {"name": "r²SCAN, with Löwdin's projections of the states", "program": "our DFT code", "known_error": "In our tests on 61 crystals, our DFT code and VASP agreed within 0.05 eV on a centre and 1 point on a share nine times in ten, but another choice of orbitals often changes a share by 10 to 60% of itself, and typically moves a centre by 0.1 eV, or by 0.3 for an early metal's d and 0.7 for a metal's p."}, "notes": ["Our DFT code projects the states on free atoms' orbitals, made orthogonal by Löwdin's method, and our own script averages over energy, so counts and shares are approximate.", "A shell's centre is the mean energy of the middle 80% of its filled states, over all its element's atoms, and its marks are the means around their 10% and 90% points. Its count includes its share of the bonds, so a formally empty shell has one too.", "Energies are from the Fermi level, and states are counted down to −12 eV, or −17 for Si 3p. A shell may have gaps between its marks, so its centre is a mean and needn't be a level. Weight in a distant band can pull a mark far out, and the centre too.", "Densities of states are of both spins, and are converged to about 5%, except beside narrow peaks and in dips. Those at the Fermi level are averaged over about 0.1 eV, so beside a steep edge they take in its tail.", "The rest of the states lies in shells that aren't named, such as most elements' outer s, or in no orbital, as between the atoms. Most metals' empty p shells aren't projected on, so their neighbours' counts and shares take in part of that weight.", "These states are calculated without spin–orbit coupling, which would split Pt 5d."], "values": {"filled_shells": {"Pt 5d": {"electrons_per_atom": 9.0, "centre_eV": -4.34, "lower_mark_eV": -6.8, "upper_mark_eV": -2.2}, "Si 3p": {"electrons_per_atom": 3.0, "centre_eV": -4.71, "lower_mark_eV": -7.7, "upper_mark_eV": -0.9}}, "states_at_the_fermi_level_per_eV_per_atom": 0.28, "mean_states_per_eV_per_atom_in_ranges_from_the_fermi_level": {"−1.5 to 0 eV": 0.33, "−0.3 to 0 eV": 0.28, "0 to 0.3 eV": 0.28, "0 to 1.5 eV": 0.29}, "shares_at_the_fermi_level_percent": {"Si 3p": 39, "Pt 5d": 36, "the rest": 25}, "states_at_the_fermi_level_per_eV_per_atom_of_its_element": {"Pt 5d": 0.21, "Si 3p": 0.33}}, "structure": {"cell": {"a": 16.034, "b": 3.91, "c": 9.532, "beta": 105.08}, "sites": [["Mg", "2a", 0, 0, 0], ["Mg", "4i", 0.1623, 0, 0.718], ["Pt", "2d", 0, 0.5, 0.5], ["Pt", "4i", 0.026, 0, 0.3096], ["Pt", "4i", 0.2191, 0, 0.3929], ["Pt", "4i", 0.319, 0, 0.0553], ["Pt", "4i", 0.3903, 0, 0.8184], ["Si", "4i", 0.19, 0, 0.1287], ["Si", "4i", 0.3625, 0, 0.5511], ["Si", "4i", 0.454, 0, 0.216]], "relaxed_in": "r²SCAN", "starting_structure": "a calculated one from the Alexandria database"}, "ground_state": {"method": "r²SCAN", "program": "our DFT code", "energy_above_hull_meV_per_atom": 74, "magnetic_order": "none"}, "notes_on_the_results": {"notes": ["Within 1.5 eV of the Fermi level the density of states, per eV and atom and averaged over about 0.1 eV, is highest (0.42) at −1.45 eV. Within 1.5 eV of the Fermi level it is lowest (0.25) at +0.85 eV."]}, "run_times": {"this_property": ["Our DFT code, r²SCAN single point with density of states (18 atoms, 324 k-points, 2,023-point k-mesh for the density of states): 81 s on 16 vCPUs (AMD EPYC)."]}}